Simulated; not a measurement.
{"formula": "Sc6SiAs2Se3", "space_group": "C2/m", "property": "relaxed structure and formation energy", "method": {"name": "r²SCAN", "program": "dft", "known_error": "On compounds other than oxides and halides in our tests, it missed measured formation enthalpies by 0.06 eV per atom and volumes by 1.6% on average. Its competing phases and elements may have used any of our builds. Put on one zero, their energies agreed within 0.13 meV per atom in nine of ten, but about one magnetic run in fifty ended in another state."}, "notes": ["A learned potential took the relaxation's first steps, and DFT finished it. No distortion of lower symmetry was looked for, except any that an order of spins or orbitals brings, so the crystal may be unstable against one.", "The hull is built from a list of measured and predicted phases of these elements, in the same method. Most of those were relaxed by a learned potential and then loosely by DFT, which in a few left the potential's cell as it was.", "In our tests the cohesive energies of 22 transition metals missed by 0.4 eV per atom on average, and a compound carries its elements' errors in proportion.", "The states at the Fermi level are averaged over about 0.1 eV.", "A label such as Sc1 counts that element's sites, in the structure's order.", "The formation energy is relative to hcp Sc (ferromagnetic in r²SCAN, unlike the real metal; the moments lower that metal by about 40 meV per Sc atom), diamond Si, black As (not its usual form) and trigonal Se.", "Our list of phases has no other structure of this formula, so none was compared."], "structure": {"cell": {"a": 16.918, "b": 3.86, "c": 7.772, "beta": 103.74}, "sites": [["Sc", "4i", 0.161, 0, 0.0874], ["Sc", "4i", 0.1695, 0, 0.5758], ["Sc", "4i", 0.4982, 0, 0.7615], ["Si", "2a", 0, 0, 0], ["As", "4i", 0.3332, 0, 0.6664], ["Se", "2c", 0, 0, 0.5], ["Se", "4i", 0.332, 0, 0.1675]], "relaxed_in": "r²SCAN", "before_relaxation": {"source": "a calculated one from the Alexandria database", "space_group": "C2/m", "cell": {"a": 16.955, "b": 3.868, "c": 7.782, "beta": 103.75}, "sites": [["Sc", "4i", 0.161, 0, 0.0869], ["Sc", "4i", 0.1693, 0, 0.5759], ["Sc", "4i", 0.4984, 0, 0.7616], ["Si", "2a", 0, 0, 0], ["As", "4i", 0.3333, 0, 0.6667], ["Se", "2c", 0, 0, 0.5], ["Se", "4i", 0.332, 0, 0.1674]]}}, "values": {"formation_energy_eV_per_atom": -1.631, "energy_above_hull_meV_per_atom": 6, "cohesive_energy_eV_per_atom": 5.14, "band_gap_eV": 0.0, "states_at_fermi_level_per_eV_per_atom": 0.32, "unenhanced_sommerfeld_coefficient_mJ_per_K2_per_mol_of_atoms": 0.76, "density_g_per_cm3": 4.61, "volume_Å3_per_atom": 20.54, "magnetic_order": "none", "dimensions_of_bonding": 3, "is_polar": false, "nearest_neighbours_Å": {"Sc–Si": 2.65, "Sc–As": 2.69, "Sc–Se": 2.78}, "neighbours": {"Sc1": "1 Si at 2.65 Å, 2 As at 2.70 Å and 3 Se (2 at 2.79 and 1 at 2.81 Å)", "Sc2": "3 As at 2.69 Å and 3 Se (2 at 2.78 and 1 at 2.79 Å) [ScAs₃Se₃ octahedron]", "Sc3": "2 Si at 2.67 Å, 1 As at 2.71 Å and 3 Se (1 at 2.79 and 2 at 2.81 Å)", "Si": "6 Sc (2 at 2.65 and 4 at 2.67 Å) [octahedron]", "As": "6 Sc (3 at 2.69, 2 at 2.70 and 1 at 2.71 Å)", "Se1 and Se2": "6 Sc at 2.78 to 2.81 Å"}, "shortest_distances_of_other_pairs_Å": {"Sc–Sc": 3.69, "Si–Si": 3.86}, "lowest_mixture_of_other_formulas": [{"formula": "Sc2AsSe", "space_group": "P6_3/mmc", "share_of_atoms": 0.667, "formation_energy_eV_per_atom": -1.767, "structure_is_from": "Alexandria"}, {"formula": "Sc3SiSe2", "space_group": "C2/c", "share_of_atoms": 0.25, "formation_energy_eV_per_atom": -1.545, "structure_is_from": "Alexandria"}, {"formula": "ScSi", "space_group": "Cmcm", "share_of_atoms": 0.083, "formation_energy_eV_per_atom": -0.87, "structure_is_from": "the Materials Project"}], "energy_above_that_mixture_meV_per_atom": 6}, "notes_on_the_results": {"notes": ["Through its 2 As and 3 Se, Sc1 shares edges with 8 Sc, and corners with 9 Sc (Sc–As/Se–Sc 86 to 179°). Through its 3 As and 3 Se, Sc2 shares edges with 12 Sc, and corners with 6 Sc (Sc–As/Se–Sc 178 to 180°). Through its 1 As and 3 Se, Sc3 shares edges with 5 Sc, and corners with 10 Sc (Sc–As/Se–Sc 86 to 180°). That count leaves out Si.", "No lower state came from starting with parallel spins."]}, "run_times": {"relaxation_and_ground_state": ["The learned potential PET-MAD, first guess at the structure, which DFT may not use (12 atoms): 12 s on 4 vCPUs (AMD EPYC).", "r²SCAN single point, 2 runs (12 atoms): 14 s (135 k-points, light settings) and 15 s (36 k-points, spin-polarised) on 4 vCPUs (AMD EPYC).", "r²SCAN single point, 3 runs (12 atoms): from 9 s (135 k-points, spin-polarised, light settings) to 14 s (405 k-points) on 16 vCPUs (AMD EPYC), summing to 33 s.", "r²SCAN relaxation (12 atoms, 160 k-points, 5 steps): 14 s on 16 vCPUs (AMD EPYC).", "r²SCAN single point with band energies (12 atoms, 200 k-points, bands at 282 k-points): 20 s on 16 vCPUs (AMD EPYC).", "Together these used 21 vCPU-minutes."]}}